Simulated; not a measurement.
{"formula": "Os2Si3", "space_group": "Pbcn", "property": "point defect", "of": {"defect": "Os vacancy", "site": ["Os", "4c", 0, 0.0374, 0.25]}, "method": {"name": "r²SCAN supercell at one k-point, searched from several starting structures in PBEsol, corrected for its size, and set against HSE06's band edges", "program": "VASP 6.6.1, with our DFT code for the band edges and the permittivity, and pydefect 0.10.1 for the correction"}, "notes": ["The remaining notes are on the crystal's structure and ground state.", "In an intermetallic compound, boride, carbide or silicide of a transition metal, the gap in r²SCAN can be too wide as well as too narrow."], "caution": "Some of these results are doubtful; see the notes after them.", "structure": {"cell": {"a": 11.188, "b": 8.963, "c": 5.591}, "sites": [["Os", "4c", 0, 0.0374, 0.25], ["Os", "4c", 0, 0.577, 0.25], ["Os", "8d", 0.2449, 0.1871, 0.2377], ["Si", "8d", 0.0742, 0.2048, 0.9427], ["Si", "8d", 0.1324, 0.3965, 0.397], ["Si", "8d", 0.1804, 0.0636, 0.5895]], "relaxed_in": "r²SCAN", "starting_structure": "a calculated one from the Materials Project"}, "values": {"host_band_gap_eV": 1.42, "stable_charges": [2, 0, -2], "further_charges_may_be_stable": true, "transition_levels": [{"charges": "+2/0", "above_valence_band_eV": 0.94, "below_conduction_band_eV": 0.48}, {"charges": "0/-2", "above_valence_band_eV": 1.03, "below_conduction_band_eV": 0.39}], "formation_energy_with_fermi_level_at_valence_band_top_eV": {"+2": 0.42, "+1": 1.46, "0": 2.31, "-1": 3.42, "-2": 4.37}, "formation_energy_with_fermi_level_in_mid_gap_eV": 1.84, "growth_for_these_energies": {"favours_the_defect": "most", "chemical_potentials_from_elements_at_0_K_eV": {"Os": -0.17}, "in_equilibrium_with": ["solid OsSi₂ from the Materials Project"]}, "opposite_growth": {"chemical_potentials_from_elements_at_0_K_eV": {"Os": -0.01}, "in_equilibrium_with": ["solid OsSi from the Materials Project"], "adds_to_formation_energy_eV": 0.17}, "capture_of_a_carrier": {"charge_before": 0, "captures": "hole", "zero_phonon_line_eV": 0.85, "relaxation_energy_eV": 0.25, "mean_phonon_energy_meV": 37, "huang_rhys_factor": 6.8, "classical_barrier_to_nonradiative_capture_eV": 0.35, "emission_peak_if_radiative_eV": 0.6, "emission_width_at_300_K_eV": 0.29}}, "ground_state": {"method": "r²SCAN", "program": "our DFT code", "energy_above_hull_meV_per_atom": 0, "magnetic_order": "none"}, "notes_on_the_results": {"notes": ["Charges from +2 to −2 were calculated, in a supercell of 80 atoms whose images lie 10.6 Å apart. There, at one mean-value k-point, away from Γ, VASP relaxed 15 defect structures with PBEsol, and then, with r²SCAN, the best at each charge that the defect held. A relaxation stops, often at its first step in the second functional, once it is predicted to gain under 4 meV more in the first or 8 meV in the second, and that gain is counted. One that runs out of steps may have up to 50 meV left. The size correction (after Kumagai and Oba) uses a static permittivity of 43 to 65 by axis. Of three sites it is on the one that is lowest at a charge of 0, by 0.45 and 0.75 eV in PBEsol. Its other charges were started only there, and on another site its levels may differ.", "Aligned by the mean electrostatic potential, HSE06's valence-band top lies 0.29 eV below r²SCAN's, and its conduction-band bottom 0.16 eV above r²SCAN's, whose gap is 0.97 eV with the supercell's settings. These values leave out spin–orbit coupling, which narrows the ground state's gap by 0.09 eV. Unless it is said below, a deep level stays put while those edges move, so its depth changes by that edge's shift.", "The level (+2/0) takes more than one electron at once, but there the charge +1 lies 0.09 eV higher, so near that a negative U isn't shown. The level (0/−2) takes more than one electron at once, but there the charge −1 lies 0.08 eV higher, so near that a negative U isn't shown.", "At a charge of 0, its 8 nearest Si (at first 2.39 to 2.78 Å away) move by up to 0.3 Å outwards and 0.3 Å inwards, and its 2 nearest Os (at first 2.87 Å away) move about 0.1 Å inwards. At a charge of +2, its 8 nearest Si (at first 2.39 to 2.78 Å away) move by up to 0.3 Å outwards and 0.1 Å inwards, and its 2 nearest Os (at first 2.87 Å away) move about 0.15 Å inwards. At a charge of −2, its 8 nearest Si (at first 2.39 to 2.78 Å away) move by up to 0.3 Å inwards, and its 2 nearest Os (at first 2.87 Å away) move about 0.05 Å inwards.", "At a charge of 0 the defect can capture a hole from the valence-band top, which frees 0.85 eV. The atoms then move, by 2.2 amu^½ Å in mass-weighted distance, and give 0.25 eV to phonons, so the emission peaks at 0.60 eV. Of that relaxation, 0.06 eV is the correction for the cell's size, mostly for the ions' polarisation beyond it. The motion and its forces are only those within the cell. By the forces that set off that motion, the phonons' mean energy is 37 meV, and so the Huang–Rhys factor is 6.8. That makes the band 0.23 eV wide at half its height in the cold, and 0.29 eV at 300 K. The two states' parabolas cross 0.35 eV up, which is the classical barrier to capture without light. Any error in HSE06's gap passes into these energies. This capture is at the level (+1/0), 0.85 eV above the valence-band top and 0.58 eV below the conduction-band bottom. That isn't among the levels above, since the state at a charge of +1 misses being stable by 0.09 eV where it comes nearest. In that state, with one unpaired electron and 32% of the atoms' spin on one Os, its 8 nearest Si (at first 2.39 to 2.78 Å away) move by up to 0.3 Å outwards and 0.2 Å inwards, and its 2 nearest Os (at first 2.87 Å away) move about 0.1 Å inwards. Stiff modes rule the phonons' mean energy, so the Huang–Rhys factor is a lower bound. In our tests in GaN, this method's emission peaks were 0.15 to 0.9 eV too low.", "The remaining notes are on the crystal's structure and ground state.", "Learned potentials relaxed some other structures of this formula and put them higher, and DFT didn't calculate them, so one may still be lower."], "on_the_method": {"known_error": "This sort of defect wasn't checked systematically, but donors' levels deeper than 0.1 eV were 0.4 eV from measured ones on average, and anion vacancies' 0.6 eV; formation energies were 0.5 eV off for Schottky and Frenkel pairs, nearly all in halides, and a like calculation of neutral oxygen vacancies was 0.8 eV off."}}, "run_times": {"this_property": ["Our DFT code, r²SCAN single point (40 atoms, 16 k-points): 29 s on 4 vCPUs (Intel Xeon).", "Our DFT code, HSE06 single point with band energies (40 atoms, 45 k-points, bands at 2 k-points): 3.7 min on 32 vCPUs (AMD EPYC).", "Our DFT code, r²SCAN single point with band energies (40 atoms, 32 k-points, bands at 4 k-points): 13 s on 16 vCPUs (Intel Xeon).", "Our DFT code, r²SCAN DFPT Γ-point phonons, permittivity and Born charges with their ground state (40 atoms, 54 k-points, 200-point k-mesh for the density and further k-points of its own for the field's response): 5.1 min on 16 vCPUs (AMD EPYC).", "pydefect, finite-size charge corrections, 16 runs: 2 to 3 s each on 4 vCPUs (AMD EPYC), summing to 38 s.", "Its runs, timed or not, include those on the perfect crystal, and any on an element, but not those behind its hull of competing phases."]}}